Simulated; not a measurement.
{"material": "amorphous In₀.₆Y₀.₄O₁.₅ on GaN", "family": "amorphous insulators on GaN and silicon carbide", "design": {"channel": "GaN", "host": "In", "guest": "Y", "share": 0.4, "nitrogen": 0}, "what": "band alignment of amorphous In₀.₆Y₀.₄O₁.₅ on GaN(0001)", "method": "The line-up is the mean of 10 stacks in r²SCAN, and the insulator's edges are the median of 6 vibrating cells in dielectric-dependent PBE0. All were quenched with the learned potential PET-MAD. The channel's edges are HSE06's, with spin–orbit coupling. The code is our DFT code, but for the channel's lattice and spin–orbit shift and the permittivity, which are VASP's. The interfaces are abrupt, with no interlayer. A stack has a gap if r²SCAN gives it over 0.3 eV at its one k-point. The others are averaged in, and the barriers are unsound if they are the majority. The optical permittivity is from r²SCAN in VASP.", "check_against_measurements": {"summary": "Barriers for holes were compared with 18 photoemission values from three groups, mostly of simple oxides on GaN. A change of insulator within one group's values was 0.63 eV off, against 1.03 eV for predicting no change, but among the metal oxides alone it was hardly better than predicting no change. Barriers for electrons failed the same check (1.6 eV off, no better than no change), and oxynitrides, the interface's own dipole and the other properties are unchecked.", "properties": {"barrier for holes": {"bar": "missed, with an error in a change of 0.63 eV, where 0.5 was allowed and predicting no change gives 1.03", "least_change_taken_as_resolved": "0.65 eV"}}, "failed": {"barrier for electrons": "an error in a change of 1.63 eV, against a bar of 0.50 and 1.60 for predicting no change"}}, "known_limit": "Against 12 measured cases on GaN and SiC, ten of this method's conduction edges were within about 0.8 eV, as often high as low. MgO's was about 3 eV too low, and that of an oxide of Al and Ti 1.5 eV too high. So a change in the barrier for electrons between insulators was no better than predicting none.", "caveats": ["By our own rule, a cell is partly crystallised if its cations' strongest Bragg peak is over half a perfect crystal's. Glassy ones have 0.15 to 0.4 of it, and some lie between.", "The hybrid's gaps of these glasses can miss those of real films by about 2 eV either way. Silica's is 9.9 eV against a measured 8.9 (Afanas'ev and Stesmans, 2000), and MgO's barriers on GaN are 2.3 eV for holes and 0.1 for electrons, against a measured 1.2 and 2.8 (Supardan and colleagues, 2019)."], "percent_of_stacks_with_a_gap": 100.0, "channel_gap_ev": 3.154, "values": {"electron_barrier_ev": -0.957, "hole_barrier_ev": 1.556, "insulator_gap_ev": 3.753, "density_g_cm3": 5.985, "optical_permittivity": 4.089}, "standard_errors_of_sampling": {"electron_barrier_ev": 0.122, "hole_barrier_ev": 0.108, "insulator_gap_ev": 0.099, "density_g_cm3": 0.029, "optical_permittivity": 0.011}, "partly_crystallised_but_counted_with_the_rest": {"stacks": "1 of 10", "cells_of_the_glass": "2 of 6"}, "definitions": "The barrier for holes is the channel's valence edge less the insulator's, and that for electrons is the insulator's conduction edge less the channel's. By our own rule, the glass's valence edge passes over one filled level for every 20 anions, which in oxides usually puts it 0.2 to 0.7 eV under the highest, and with nitrogen can put it further. Its conduction edge passes over up to as many empty levels that are spread over fewer than ten atoms.", "run_times": ["r²SCAN and HSE06 on the channel's crystal in our DFT code (4 atoms): 11 s on 16 vCPUs (Intel Xeon).", "melt, quench and vibrations of the glass with PET-MAD, 6 runs (105 atoms): 1,404 to 2,245 s each on 4 vCPUs (AMD EPYC).", "r²SCAN relaxation of the glass in our DFT code, 6 runs (105 atoms): 129 to 662 s each on 16 vCPUs (AMD EPYC, Intel Xeon).", "levels of the glass in our DFT code, once with HSE06 and twice with dielectric-dependent PBE0, 6 runs (105 atoms): 390 to 559 s each on 16 vCPUs (Intel Xeon).", "melt and quench of the insulator on the channel with PET-MAD, 10 runs (292 atoms): 1,237 to 1,645 s each on 16 vCPUs (AMD EPYC).", "r²SCAN relaxation of the stack in our DFT code, 10 runs (382 atoms): 281 to 666 s each on 16 vCPUs (AMD EPYC, Intel Xeon)."]}